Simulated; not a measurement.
{"formula": "Ba2Co5Ge4", "space_group": "C2/m", "property": "relaxed structure and formation energy", "method": {"name": "r²SCAN", "program": "dft", "known_error": "On magnetic metals in our tests, it missed measured formation enthalpies by 0.08 eV per atom and volumes by 2% on average. Its competing phases and elements may have used any of our builds. Put on one zero, their energies agreed within 0.13 meV per atom in nine of ten, but about one magnetic run in fifty ended in another state."}, "notes": ["The hull is built from a list of measured and predicted phases of these elements, in the same method. Most of those were relaxed by a learned potential and then loosely by DFT, which in a few left the potential's cell as it was.", "In our tests the cohesive energies of 22 transition metals missed by 0.4 eV per atom on average, and a compound carries its elements' errors in proportion.", "The states at the Fermi level are averaged over about 0.1 eV.", "A label such as Co1 counts that element's sites, in the structure's order.", "The formation energy is relative to bcc Ba, ferromagnetic fcc Co (lower in r²SCAN than its usual form) and diamond Ge.", "Our list of phases has no other structure of this formula, so none was compared.", "r²SCAN puts the magnetic metals Cr, Fe and Co too low in energy beside many of their compounds, so one that has been made can seem unstable, most of all where that element is among its competing phases. In our tests, the formation energies of CoSb, Co₂P, Zr₂Co, HfCo₂, FeGe, FeSi and Cr₃Si lay about 0.1 to 0.2 eV per atom above measured ones, but those of Pt's alloys with Cr or Fe (CrPt₃, FePt, FePt₃ and Fe₃Pt) lay about as far below.", "r²SCAN can give a metal moments that are too large, or that the real one lacks, and can choose the wrong order."], "caution": "Some of these results are doubtful; see the notes after them.", "structure": {"cell": {"a": 12.554, "b": 4.049, "c": 9.516, "beta": 117.92}, "sites": [["Ba", "4i", 0.3268, 0, 0.36], ["Co", "2a", 0, 0, 0], ["Co", "4i", 0.1597, 0, 0.9306], ["Co", "4i", 0.4781, 0, 0.8251], ["Ge", "4i", 0.0319, 0, 0.3014], ["Ge", "4i", 0.3447, 0, 0.934]], "relaxed_in": "r²SCAN", "before_relaxation": {"source": "a guess, made by putting other elements into another crystal's structure, and relaxing or resizing it with learned potentials", "space_group": "C2/m", "cell": {"a": 12.608, "b": 4.052, "c": 9.528, "beta": 117.98}, "sites": [["Ba", "4i", 0.3254, 0, 0.3575], ["Co", "2a", 0, 0, 0], ["Co", "4i", 0.1576, 0, 0.9293], ["Co", "4i", 0.4757, 0, 0.8288], ["Ge", "4i", 0.0311, 0, 0.3012], ["Ge", "4i", 0.3414, 0, 0.9372]]}}, "values": {"formation_energy_eV_per_atom": -0.269, "energy_above_hull_meV_per_atom": 76, "cohesive_energy_eV_per_atom": 4.2, "band_gap_eV": 0.0, "states_at_fermi_level_per_eV_per_atom": 0.46, "unenhanced_sommerfeld_coefficient_mJ_per_K2_per_mol_of_atoms": 1.09, "density_g_per_cm3": 6.68, "volume_Å3_per_atom": 19.43, "magnetic_order": "antiferromagnetic", "kind_of_order_is_decided_in_this_method": true, "net_moment_μB_per_formula_unit": 0.0, "dimensions_of_bonding": 3, "is_polar": false, "nearest_neighbours_Å": {"Co–Ge": 2.31, "Co–Co": 2.39, "Ba–Ge": 3.3}, "neighbours": {"Ba": "7 Ge at 3.30 to 3.52 Å, 8 Co at 3.49 to 3.94 Å and 3 Ba (1 at 3.89 and 2 at 4.05 Å) [1 more Ge at 4.16 Å]", "Co1": "6 Co (2 at 2.39 and 4 at 2.55 Å) and 6 Ge (4 at 2.67 and 2 at 2.70 Å)", "Co2": "4 Ge (1 at 2.31, 1 at 2.38 and 2 at 2.41 Å), 5 Co (1 at 2.39 and 4 at 2.86 Å) and 3 Ba (2 at 3.49 and 1 at 3.62 Å)", "Co3": "4 Ge (3 at 2.33 and 1 at 2.35 Å), 4 Co (2 at 2.55 and 2 at 2.86 Å) and 1 Ba at 3.63 Å [1 more Co at 3.11 Å]", "Ge1": "4 Co (2 at 2.33, 1 at 2.38 and 1 at 2.70 Å) and 5 Ba (1 at 3.48, 2 at 3.50 and 2 at 3.52 Å)", "Ge2": "7 Co at 2.31 to 2.67 Å and 2 Ba at 3.30 Å"}, "shortest_distances_of_other_pairs_Å": {"Ge–Ge": 3.49}, "lowest_mixture_of_other_formulas": [{"formula": "BaGe2", "space_group": "Pnma", "share_of_atoms": 0.545, "formation_energy_eV_per_atom": -0.631, "structure_is_from": "the Materials Project"}, {"formula": "Co", "share_of_atoms": 0.455}], "energy_above_that_mixture_meV_per_atom": 76}, "notes_on_the_results": {"notes": ["DFT reaches this structure both by itself and after a learned potential has taken the relaxation's first steps. No distortion of lower symmetry was looked for, except any that an order of spins or orbitals brings, so the crystal may be unstable against one.", "The relaxed crystal is itself among the listed phases, one built by analogy with a form of Ba₂Ni₅Ge₄.", "In its magnetic order, a distortion strains the crystal by up to 1.0% and shifts atoms by up to 0.03 Å, which is averaged out in the structure that is given."]}, "run_times": {"relaxation_and_ground_state": ["The learned potential PET-OMat, first guess at the structure, which DFT may not use (11 atoms): 9 s on 4 vCPUs (AMD EPYC).", "r²SCAN single point, 3 runs (11 atoms): from 28 s (144 k-points, light settings) to 42 s (48 k-points, spin-polarised) on 4 vCPUs (Intel Xeon), summing to 1.8 min.", "r²SCAN single point, 38 runs (spin-polarised): from 9 s (11 atoms, 144 k-points, light settings) to 2.6 min (22 atoms, 240 k-points) on 16 vCPUs, summing to 27 min.", "r²SCAN relaxation, 6 runs (spin-polarised): from 9 s (11 atoms, 81 k-points, 5 steps) to 2.6 min (22 atoms, 96 k-points, 6 steps) on 16 vCPUs, summing to 9.6 min.", "r²SCAN single point with band energies (22 atoms, 240 k-points, bands at 298 k-points, spin-polarised): 3.4 min on 16 vCPUs (Intel Xeon).", "Together these used 11 vCPU-hours."]}}